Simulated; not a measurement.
{"material": "amorphous Ta₁O₂.₁₄N₀.₂₄ on monolayer MoS₂", "family": "amorphous insulators on monolayer channels", "design": {"channel": "MoS2", "host": "Ta", "guest": null, "share": 0.3, "nitrogen": 0.1}, "what": "one periodic stack of amorphous Ta₁O₂.₁₄N₀.₂₄ and monolayer MoS₂, with two interfaces", "formula": "Mo12Ta32H8N8O72S24", "method": "A stack is periodic, with one perfect trigonal prismatic sheet of 12 formula units between the two faces of a film of the insulator. The film was melted and quenched alone by the learned potential PET-MAD, with every mass set to 25 u, and four hydrogens on each face, which extra anions balance (two H₂O in an oxide). Restraints kept it within 21 Å, the anions apart, and each hydrogen on an anion near its face. That potential, with D3's dispersion, laid the sheet on the film and set the stack's height. Then r²SCAN+rVV10 relaxed its atoms for up to about eight steps at Γ, and r²SCAN at one other k-point lined up the sheet and the film's middle by the potentials at their atoms. The insulator's edges are medians over 6 cells of the glass alone, which PET-MAD quenched and r²SCAN relaxed. They are from PBE0 with 1/ε∞ of exact exchange, in one snapshot of PET-MAD's zero-point and 300 K vibrations. The sheet is cut from the 2H crystal, as r²SCAN+rVV10 relaxes that. Its edges are the free sheet's in HSE06, each moved as spin–orbit coupling moves r²SCAN's. The code is our DFT code, but for the crystal, the spin–orbit shifts and the glass's ε∞, which are VASP's.", "check_against_measurements": {"summary": "This method failed its check, against 20 barriers for holes by photoemission on MoS₂ and WS₂ of one or more layers. A change of insulator was 1.31 eV off (root mean square), where 0.5 was allowed and predicting no change gives 1.28. The values were 1.0 eV off, and the worst, one each of TiO₂ and ZnO, 2.5 eV. Three changes of channel on silica were 0.95 eV off, against 0.57. Six conduction edges by internal photoemission were from 0.4 eV too low to 1.4 eV too high. These figures are from before hydrogen was tethered to the anions in the melt. The channel's gap, which the barrier for electrons subtracts, is unchecked, as are the density, the permittivity and the bonds.", "properties": {}}, "caveats": ["The barriers rest on the dipoles of the film's faces, which the potential and the assumed amount of hydrogen set, and the standard errors leave that out. The potential feels no long-range field, and nothing keeps a film unpolarised. So a stack's barriers are for the film's middle, between faces whose own can differ by 2 eV. An insulator that is grown on a sheet may meet it quite differently, and its screening of the sheet's gap isn't included.", "A stack has a gap if r²SCAN gives it over 0.3 eV at its one k-point. The others are averaged in, and the mean is unsound if they are the majority.", "By our own rule, a cell is partly crystallised if its cations' strongest Bragg peak is over half a perfect crystal's. Glassy ones have 0.15 to 0.4 of it, and some lie between.", "The hybrid's gaps of these glasses can miss those of real films by about 2 eV either way. Silica's is 9.9 eV against a measured 8.9 (Afanas'ev and Stesmans, 2000).", "The quick quench leaves defects in some films, such as molecules of water, or silicon with under four anions."], "this_stack": {"electron_barrier_ev": 0.751, "hole_barrier_ev": 1.945, "r2scan_gap_at_one_k_point_ev": 2.135}, "mean_of_all_stacks": {"electron_barrier_ev": 0.907, "hole_barrier_ev": 1.786, "percent_with_a_gap": 100.0}, "partly_crystallised": false, "strongest_bragg_peak_of_the_cations": 0.28, "closest_pair_across_without_hydrogen": {"atoms": "S–O", "angstrom": 2.89}, "hydrogens_on_no_anion": 0, "oxygens_with_two_or_more_hydrogens": 2, "quench_ps": 14.1, "structure_from_learned_potential": {"lattice_angstrom": [[11.0, 0.0, 0.0], [-5.5, 9.526, 0.0], [0.0, 0.0, 26.2]], "sites_fractional": [["Mo", 0.1818, 0.6699, 0.0617], ["S", 0.8486, 0.3366, 0.0025], ["S", 0.8496, 0.3376, 0.1211], ["Mo", 0.3488, 0.0041, 0.0627], ["S", 0.015, 0.6699, 0.0023], ["S", 0.0146, 0.6692, 0.1209], ["Mo", 0.1807, 0.1698, 0.0615], ["S", 0.8483, 0.8361, 0.0024], ["S", 0.8481, 0.8369, 0.121], ["Mo", 0.3486, 0.5037, 0.0613], ["S", 0.0149, 0.1704, 0.0022], ["S", 0.0148, 0.1704, 0.1209], ["Mo", 0.5162, 0.8369, 0.0607], ["S", 0.1816, 0.5033, 0.0022], ["S", 0.1821, 0.5035, 0.1209], ["Mo", 0.5165, 0.3368, 0.0621], ["S", 0.1823, 0.0033, 0.0027], ["S", 0.1806, 0.0049, 0.121], ["Mo", 0.6818, 0.6694, 0.0616], ["S", 0.3491, 0.3364, 0.0028], ["S", 0.3481, 0.337, 0.1207], ["Mo", 0.8483, 0.0037, 0.0614], ["S", 0.5161, 0.6693, 0.0019], ["S", 0.5152, 0.6704, 0.1205], ["Mo", 0.6831, 0.1705, 0.0621], ["S", 0.3479, 0.8394, 0.0031], ["S", 0.3515, 0.8362, 0.1204], ["Mo", 0.8485, 0.503, 0.0616], ["S", 0.5164, 0.1691, 0.0035], ["S", 0.5166, 0.1708, 0.1218], ["Mo", 0.015, 0.8363, 0.0619], ["S", 0.6821, 0.5031, 0.0025], ["S", 0.683, 0.5044, 0.1212], ["Mo", 0.015, 0.3366, 0.0616], ["S", 0.6826, 0.005, 0.0019], ["S", 0.6813, 0.003, 0.1207], ["O", 0.1645, 0.5677, 0.8374], ["Ta", 0.7816, 0.9207, 0.8151], ["Ta", 0.0279, 0.4668, 0.308], ["N", 0.8181, 0.5848, 0.6115], ["O", 0.9972, 0.0244, 0.2908], ["O", 0.3347, 0.9562, 0.4991], ["O", 0.0402, 0.1412, 0.5843], ["Ta", 0.4622, 0.1991, 0.8354], ["Ta", 0.804, 0.4645, 0.668], ["O", 0.2843, 0.5627, 0.6455], ["O", 0.7495, 0.2942, 0.6134], ["O", 0.7951, 0.6872, 0.3668], ["O", 0.8577, 0.6039, 0.7191], ["O", 0.681, 0.7444, 0.6584], ["O", 0.3015, 0.0261, 0.2883], ["N", 0.0776, 0.8152, 0.3078], ["O", 0.9654, 0.2827, 0.2846], ["O", 0.0004, 0.5054, 0.6532], ["O", 0.4529, 0.338, 0.7958], ["Ta", 0.6648, 0.1908, 0.3986], ["O", 0.2938, 0.2946, 0.6064], ["Ta", 0.4643, 0.6088, 0.6667], ["N", 0.1468, 0.4744, 0.3618], ["O", 0.3679, 0.7299, 0.9078], ["O", 0.4207, 0.8687, 0.2852], ["O", 0.5272, 0.7036, 0.7374], ["Ta", 0.6278, 0.693, 0.3697], ["Ta", 0.67, 0.9005, 0.7019], ["O", 0.7874, 0.1152, 0.5393], ["Ta", 0.06, 0.3094, 0.4172], ["O", 0.8587, 0.2894, 0.4164], ["Ta", 0.2754, 0.9243, 0.765], ["O", 0.3806, 0.7216, 0.4739], ["O", 0.0608, 0.2378, 0.4845], ["O", 0.2974, 0.023, 0.8315], ["O", 0.2054, 0.8474, 0.2023], ["O", 0.5975, 0.3742, 0.6703], ["O", 0.7889, 0.0327, 0.2389], ["Ta", 0.5064, 0.636, 0.5017], ["O", 0.7765, 0.3208, 0.7249], ["O", 0.344, 0.4668, 0.5176], ["O", 0.5208, 0.5225, 0.6142], ["Ta", 0.4028, 0.8558, 0.5332], ["O", 0.4811, 0.3544, 0.4559], ["Ta", 0.8563, 0.0867, 0.3071], ["O", 0.9753, 0.1566, 0.3718], ["O", 0.4422, 0.1099, 0.7509], ["Ta", 0.899, 0.7054, 0.7832], ["Ta", 0.7188, 0.6685, 0.5942], ["O", 0.8373, 0.8595, 0.5675], ["O", 0.5862, 0.2916, 0.3727], ["O", 0.5264, 0.2668, 0.5557], ["Ta", 0.6415, 0.1616, 0.7557], ["Ta", 0.982, 0.5389, 0.4891], ["N", 0.529, 0.0136, 0.5737], ["O", 0.8216, 0.3837, 0.5142], ["O", 0.5948, 0.1779, 0.4741], ["O", 0.3337, 0.1186, 0.4148], ["O", 0.6109, 0.7068, 0.4399], ["O", 0.2967, 0.7801, 0.5949], ["N", 0.6331, 0.2017, 0.8257], ["O", 0.8827, 0.837, 0.8349], ["Ta", 0.1382, 0.5631, 0.6054], ["O", 0.0837, 0.8603, 0.762], ["Ta", 0.2273, 0.8161, 0.2657], ["O", 0.4973, 0.8072, 0.6576], ["O", 0.1877, 0.7505, 0.3906], ["O", 0.2576, 0.1703, 0.5163], ["Ta", 0.1337, 0.0158, 0.328], ["O", 0.3372, 0.813, 0.7964], ["O", 0.0508, 0.9263, 0.39], ["O", 0.0758, 0.6355, 0.5481], ["O", 0.696, 0.0178, 0.7656], ["O", 0.5984, 0.8208, 0.8412], ["O", 0.2572, 0.348, 0.4129], ["O", 0.394, 0.5425, 0.8287], ["O", 0.8291, 0.4159, 0.2579], ["N", 0.7004, 0.1166, 0.332], ["O", 0.8803, 0.0979, 0.8475], ["O", 0.6868, 0.6067, 0.7911], ["Ta", 0.5473, 0.9157, 0.3399], ["O", 0.8078, 0.8826, 0.7451], ["Ta", 0.6867, 0.2185, 0.5506], ["Ta", 0.4577, 0.2919, 0.6189], ["O", 0.5076, 0.502, 0.3516], ["O", 0.4682, 0.2674, 0.901], ["O", 0.5382, 0.7727, 0.5497], ["N", 0.1138, 0.5028, 0.4571], ["O", 0.4395, 0.7141, 0.371], ["O", 0.8043, 0.0237, 0.6526], ["O", 0.279, 0.2126, 0.3327], ["N", 0.6968, 0.8691, 0.3324], ["O", 0.5902, 0.0395, 0.6883], ["O", 0.5236, 0.9871, 0.4032], ["Ta", 0.1899, 0.2878, 0.541], ["Ta", 0.4036, 0.321, 0.3864], ["Ta", 0.3932, 0.7142, 0.8438], ["O", 0.6481, 0.6029, 0.5266], ["O", 0.9318, 0.5403, 0.3452], ["O", 0.9579, 0.6146, 0.8213], ["Ta", 0.432, 0.9516, 0.6431], ["O", 0.392, 0.1047, 0.6396], ["O", 0.2895, 0.8702, 0.6961], ["Ta", 0.4992, 0.5211, 0.7767], ["Ta", 0.8539, 0.0302, 0.5842], ["Ta", 0.2571, 0.6384, 0.408], ["O", 0.1509, 0.612, 0.2655], ["O", 0.1079, 0.408, 0.5703], ["O", 0.9507, 0.6542, 0.4462], ["O", 0.4101, 0.4528, 0.7113], ["Ta", 0.9852, 0.7266, 0.3738], ["Ta", 0.4042, 0.1633, 0.4796], ["H", 0.8202, 0.9878, 0.2151], ["H", 0.3846, 0.1136, 0.2809], ["H", 0.7597, 0.4197, 0.2794], ["H", 0.7861, 0.3232, 0.243], ["H", 0.0874, 0.5912, 0.8311], ["H", 0.1313, 0.5013, 0.8651], ["H", 0.4173, 0.2892, 0.9259], ["H", 0.8399, 0.1584, 0.8488]]}, "structure_after_r2scan": {"lattice_angstrom": [[11.0, 0.0, 0.0], [-5.5, 9.526, 0.0], [0.0, 0.0, 26.2]], "sites_fractional": [["Mo", 0.2253, 0.7117, 0.0624], ["S", 0.8922, 0.3779, 0.0029], ["S", 0.8921, 0.3784, 0.1219], ["Mo", 0.3918, 0.0448, 0.063], ["S", 0.059, 0.7119, 0.0027], ["S", 0.058, 0.7106, 0.1219], ["Mo", 0.2245, 0.2108, 0.0623], ["S", 0.8919, 0.8779, 0.0029], ["S", 0.8912, 0.8779, 0.1222], ["Mo", 0.3917, 0.5453, 0.0623], ["S", 0.0582, 0.2114, 0.0028], ["S", 0.0584, 0.211, 0.1223], ["Mo", 0.5586, 0.8782, 0.0619], ["S", 0.2242, 0.5443, 0.003], ["S", 0.2257, 0.5453, 0.1222], ["Mo", 0.5591, 0.378, 0.0626], ["S", 0.2252, 0.044, 0.003], ["S", 0.2248, 0.0455, 0.1221], ["Mo", 0.7247, 0.7112, 0.0624], ["S", 0.3919, 0.378, 0.0031], ["S", 0.3915, 0.3781, 0.1218], ["Mo", 0.8918, 0.0448, 0.0624], ["S", 0.5585, 0.7114, 0.0024], ["S", 0.5581, 0.7117, 0.1219], ["Mo", 0.7254, 0.2113, 0.0626], ["S", 0.3916, 0.8795, 0.003], ["S", 0.3933, 0.8778, 0.1218], ["Mo", 0.8919, 0.545, 0.0622], ["S", 0.5591, 0.2108, 0.0035], ["S", 0.559, 0.2117, 0.1225], ["Mo", 0.0586, 0.8781, 0.0627], ["S", 0.725, 0.5446, 0.0027], ["S", 0.7256, 0.5449, 0.1221], ["Mo", 0.0589, 0.378, 0.0627], ["S", 0.7256, 0.0453, 0.0025], ["S", 0.7246, 0.0442, 0.1218], ["O", 0.1395, 0.5478, 0.8253], ["Ta", 0.7542, 0.9083, 0.8173], ["Ta", 0.0343, 0.4654, 0.3043], ["N", 0.7959, 0.5747, 0.6143], ["O", 0.0216, 0.0375, 0.3103], ["O", 0.3174, 0.9365, 0.4949], ["O", 0.0312, 0.123, 0.5867], ["Ta", 0.4321, 0.18, 0.8347], ["Ta", 0.7801, 0.4501, 0.6695], ["O", 0.2581, 0.5465, 0.6417], ["O", 0.6879, 0.2736, 0.614], ["O", 0.789, 0.6816, 0.3634], ["O", 0.8431, 0.5889, 0.7203], ["O", 0.653, 0.7292, 0.6596], ["O", 0.3338, 0.0109, 0.3107], ["N", 0.0884, 0.8194, 0.3125], ["O", 0.9691, 0.2764, 0.285], ["O", 0.9642, 0.4712, 0.6463], ["O", 0.4242, 0.322, 0.7967], ["Ta", 0.6659, 0.1913, 0.3984], ["O", 0.2914, 0.2739, 0.6035], ["Ta", 0.4344, 0.5902, 0.6658], ["N", 0.1518, 0.4724, 0.3589], ["O", 0.3264, 0.7176, 0.9038], ["O", 0.4365, 0.8594, 0.2807], ["O", 0.498, 0.6884, 0.7371], ["Ta", 0.625, 0.6937, 0.3704], ["Ta", 0.6429, 0.8838, 0.7033], ["O", 0.7715, 0.1032, 0.545], ["Ta", 0.0776, 0.3099, 0.4186], ["O", 0.8504, 0.3132, 0.4261], ["Ta", 0.2475, 0.9114, 0.7644], ["O", 0.3734, 0.7102, 0.472], ["O", 0.0525, 0.2237, 0.4845], ["O", 0.2665, 0.0032, 0.831], ["O", 0.2344, 0.8829, 0.209], ["O", 0.576, 0.3682, 0.6765], ["O", 0.8217, 0.018, 0.2424], ["Ta", 0.4882, 0.6176, 0.5012], ["O", 0.755, 0.3033, 0.7249], ["O", 0.3314, 0.4434, 0.5157], ["O", 0.5005, 0.5059, 0.6157], ["Ta", 0.3739, 0.8308, 0.5331], ["O", 0.468, 0.3314, 0.4529], ["Ta", 0.8715, 0.0835, 0.31], ["O", 0.9528, 0.1573, 0.3791], ["O", 0.4155, 0.0972, 0.751], ["Ta", 0.8746, 0.6935, 0.7839], ["Ta", 0.6947, 0.6561, 0.5958], ["O", 0.8097, 0.8489, 0.5702], ["O", 0.5788, 0.2836, 0.3711], ["O", 0.4949, 0.2385, 0.5496], ["Ta", 0.6152, 0.1457, 0.7552], ["Ta", 0.955, 0.4907, 0.4787], ["N", 0.5021, 0.9861, 0.5725], ["O", 0.8076, 0.3649, 0.5222], ["O", 0.5806, 0.1648, 0.4732], ["O", 0.3059, 0.0983, 0.4087], ["O", 0.6051, 0.6942, 0.4406], ["O", 0.2619, 0.7615, 0.5943], ["N", 0.6044, 0.1836, 0.8253], ["O", 0.851, 0.8187, 0.8361], ["Ta", 0.1079, 0.5385, 0.5999], ["O", 0.0554, 0.8499, 0.7607], ["Ta", 0.2443, 0.8223, 0.2688], ["O", 0.4708, 0.7909, 0.6571], ["O", 0.1803, 0.7407, 0.3924], ["O", 0.235, 0.1444, 0.5117], ["Ta", 0.1578, 0.01, 0.3429], ["O", 0.3152, 0.802, 0.7929], ["O", 0.0426, 0.9007, 0.3983], ["O", 0.0588, 0.6004, 0.5381], ["O", 0.6721, 0.0043, 0.7662], ["O", 0.5703, 0.8094, 0.8419], ["O", 0.2572, 0.3356, 0.4095], ["O", 0.3712, 0.5298, 0.8294], ["O", 0.8527, 0.4203, 0.2471], ["N", 0.7064, 0.1228, 0.333], ["O", 0.8579, 0.0871, 0.8482], ["O", 0.6609, 0.5885, 0.7883], ["Ta", 0.5558, 0.9239, 0.3384], ["O", 0.7774, 0.8636, 0.7474], ["Ta", 0.6591, 0.1972, 0.5489], ["Ta", 0.4585, 0.2797, 0.6178], ["O", 0.5052, 0.5023, 0.3504], ["O", 0.4323, 0.2426, 0.9005], ["O", 0.4999, 0.7379, 0.5531], ["N", 0.1191, 0.4912, 0.4545], ["O", 0.4424, 0.7162, 0.3696], ["O", 0.7868, 0.0127, 0.6576], ["O", 0.2992, 0.2136, 0.3268], ["N", 0.7045, 0.8774, 0.3366], ["O", 0.5606, 0.019, 0.6895], ["O", 0.5276, 0.9885, 0.4026], ["Ta", 0.1778, 0.2676, 0.542], ["Ta", 0.4141, 0.3196, 0.3806], ["Ta", 0.364, 0.6999, 0.8415], ["O", 0.6309, 0.589, 0.5278], ["O", 0.9295, 0.5311, 0.3395], ["O", 0.9374, 0.606, 0.8219], ["Ta", 0.4026, 0.9284, 0.6431], ["O", 0.3832, 0.0938, 0.6391], ["O", 0.2598, 0.8564, 0.6945], ["Ta", 0.4718, 0.5045, 0.7767], ["Ta", 0.8428, 0.023, 0.5895], ["Ta", 0.2579, 0.635, 0.4052], ["O", 0.1568, 0.6176, 0.2637], ["O", 0.0945, 0.3839, 0.5686], ["O", 0.9255, 0.6159, 0.4417], ["O", 0.3774, 0.4384, 0.712], ["Ta", 0.9744, 0.7119, 0.3735], ["Ta", 0.3803, 0.1392, 0.4758], ["H", 0.8368, 0.9787, 0.212], ["H", 0.4073, 0.1025, 0.3003], ["H", 0.7786, 0.4217, 0.2665], ["H", 0.8139, 0.3286, 0.2314], ["H", 0.0614, 0.5725, 0.8247], ["H", 0.1043, 0.4617, 0.8443], ["H", 0.4107, 0.2925, 0.9259], ["H", 0.8149, 0.1438, 0.8548]]}, "definitions": "The barrier for holes is the channel's valence edge less the insulator's, and that for electrons is the insulator's conduction edge less the channel's. By our own rule, the glass's valence edge passes over one filled level for every 20 anions, which in oxides usually puts it 0.2 to 0.7 eV under the highest, and with nitrogen can put it further. Its conduction edge passes over up to as many empty levels that are spread over fewer than ten atoms.", "run_times": ["r²SCAN and HSE06 on the channel in our DFT code, 2 runs (3 to 12 atoms): 8 to 30 s each on 16 vCPUs (AMD EPYC, Intel Xeon).", "melt, quench and vibrations of the glass with PET-MAD, 6 runs (98 atoms): 808 to 2,066 s each on 4 vCPUs (AMD EPYC, Intel Xeon).", "r²SCAN relaxation of the glass in our DFT code, 6 runs (98 atoms): 106 to 384 s each on 16 vCPUs (AMD EPYC).", "levels of the glass in our DFT code, once with HSE06 and twice with dielectric-dependent PBE0, 6 runs (98 atoms): 179 to 394 s each on 16 vCPUs (AMD EPYC).", "melt and quench of the film with PET-MAD, 16 runs (120 atoms): 1,098 to 4,220 s each on 4 vCPUs (AMD EPYC, Intel Xeon).", "relaxation of the sheet on the film with PET-MAD and D3, 16 runs (156 atoms): 363 to 611 s each on 4 vCPUs (AMD EPYC, Intel Xeon).", "r²SCAN+rVV10 relaxation of the stack in our DFT code, 16 runs (156 atoms): 63 to 130 s each on 16 vCPUs (AMD EPYC, Intel Xeon)."]}